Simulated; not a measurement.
{"formula": "NaIr4S8", "space_group": "Cm", "property": "Mössbauer parameters", "of": {"nucleus": "193Ir"}, "method": {"name": "r²SCAN", "program": "dft", "known_error": "These runs use's own PAW data, which differ from the ground state's."}, "notes": ["Spin–orbit coupling is left out, which can move the gradients at and beside Ir. In our tests it moved some heavy elements' by next to nothing, and Bi's in Bi₂Se₃ by over half."], "structure": {"cell": {"a": 15.196, "b": 3.581, "c": 10.5, "beta": 124.98}, "sites": [["Na", "2a", 0, 0, 0], ["Ir", "2a", 0.0711, 0, 0.3938], ["Ir", "2a", 0.2855, 0, 0.111], ["Ir", "2a", 0.5965, 0, 0.7522], ["Ir", "2a", 0.8073, 0, 0.4762], ["S", "2a", 0.219, 0, 0.8399], ["S", "2a", 0.2607, 0, 0.5793], ["S", "2a", 0.3421, 0, 0.3666], ["S", "2a", 0.5352, 0, 0.4977], ["S", "2a", 0.6165, 0, 0.2875], ["S", "2a", 0.6591, 0, 0.0198], ["S", "2a", 0.9011, 0, 0.157], ["S", "2a", 0.9785, 0, 0.7114]], "relaxed_in": "r²SCAN", "starting_structure": "a guess, made by putting other elements into another crystal's structure, and relaxing or resizing it with learned potentials"}, "values": {"sites": {"Ir1": {"isomer_shift_mm_per_s": -0.31, "quadrupole_splitting_mm_per_s": 1.3, "Vzz_1e21_V_per_m2": 8.38, "asymmetry": 0.15, "Vzz_axis": "at 51° to its shortest bond (to S)"}, "Ir2": {"isomer_shift_mm_per_s": -0.47, "quadrupole_splitting_mm_per_s": -1.85, "Vzz_1e21_V_per_m2": -11.6, "asymmetry": 0.49, "Vzz_axis": "along b"}, "Ir3": {"isomer_shift_mm_per_s": -0.3, "quadrupole_splitting_mm_per_s": 1.63, "Vzz_1e21_V_per_m2": 10.6, "asymmetry": 0.07, "Vzz_axis": "along a"}, "Ir4": {"isomer_shift_mm_per_s": -0.41, "quadrupole_splitting_mm_per_s": 1.12, "Vzz_1e21_V_per_m2": 6.83, "asymmetry": 0.63, "Vzz_axis": "at 50° to its shortest bond (to S)"}}, "mean_isomer_shift_mm_per_s": -0.37}, "ground_state": {"method": "r²SCAN", "program": "dft", "energy_above_hull_meV_per_atom": 0, "magnetic_order": "none"}, "notes_on_the_results": {"notes": ["The parameters are for atoms at rest. Velocities are for the γ ray of 73 keV. The splitting has the sign of eQVzz, for the ground level's tabulated quadrupole moment Q of +751 mb (Stone, IAEA, INDC(NDS)-0833, 2021). A site's number counts its element's sites in the structure's order.", "By Löwdin's projections in the DFT code, Ir1's d orbitals hold 7.80 electrons, and dxy + dx²−y² − (dxz + dyz)/2 − dz² is −0.04, with z along the axis of Vzz; Ir2's d orbitals hold 7.82 electrons, and dxy + dx²−y² − (dxz + dyz)/2 − dz² is −0.01, with z along the axis of Vzz; Ir3's d orbitals hold 7.79 electrons, and dxy + dx²−y² − (dxz + dyz)/2 − dz² is −0.02, with z along the axis of Vzz. These counts move charge from anions to cations, so they compare only between sites with like neighbours, and to about 0.03 electron. A positive imbalance makes Vzz more positive, but uneven p orbitals, which aren't counted, often outweigh it.", "The isomer shift is against Ir metal, from the density at the nucleus by a straight line that is fitted to the measured shifts of 7 sites. So few sites make the known error itself unsure, and five of them are complex ions, which we calculated in salts of our own choice.", "The remaining notes are on the crystal's structure and ground state.", "The ground state's Fermi level lies about 0.3 eV below a gap of about 1.0 eV, with 1 hole between them for every 13 atoms."]}, "run_times": {"this_property": ["r²SCAN single point with electric field gradients (13 atoms, 882 k-points): 4.1 min on 4 vCPUs (Intel Xeon).", "r²SCAN single point with electric field gradients on a coarser k-mesh as a check (13 atoms, 400 k-points): 58 s on 4 vCPUs (Intel Xeon).", "r²SCAN single point (13 atoms, 400 k-points): 26 s on 16 vCPUs (Intel Xeon).", "Together these used 27 vCPU-minutes."]}}